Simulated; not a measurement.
{"formula": "KAgO", "space_group": "I4/mmm", "property": "point defect", "of": {"defect": "F on O's site"}, "method": {"name": "HSE06 supercell at one k-point, with the atoms held where r²SCAN left them after a search in PBEsol, and corrected for its size", "program": "VASP 6.6.1, with our DFT code for the band gap and the permittivities, and pydefect 0.10.1 for the correction"}, "notes": ["Charges from +1 to −1 were calculated, in a supercell of 48 atoms whose images lie 10.9 Å apart. There, at one mean-value k-point, away from Γ, VASP relaxed eleven defect structures with PBEsol, and then, with r²SCAN, the best at each charge that the defect held. A relaxation stops, often at its first step in the second functional, once it is predicted to gain under 4 meV more in the first or 8 meV in the second, and that gain is counted. One that runs out of steps may have up to 50 meV left. The size correction (after Kumagai and Oba) uses a static permittivity of 5.0 to 6.3 by axis.", "Only the nearest neighbours are listed, so longer bonds may be left out.", "The remaining notes are on the crystal's structure and ground state.", "r²SCAN puts Cu's and Ag's filled d levels too high, so such a compound's gap is typically 0.8 to 1.5 eV too narrow, and can close."], "caution": "Some of these results are doubtful; see the notes after them.", "structure": {"cell": {"a": 9.837, "c": 5.447}, "sites": [["K", "8i", 0.3213, 0, 0], ["Ag", "8h", 0.3513, 0.3513, 0], ["O", "8j", 0.2049, 0.5, 0]], "relaxed_in": "r²SCAN", "starting_structure": "a measured one from the Crystallography Open Database"}, "values": {"host_band_gap_eV": 2.94, "stable_charges": [1, 0, -1], "transition_levels": [{"charges": "+1/0", "above_valence_band_eV": 2.01, "below_conduction_band_eV": 0.93}, {"charges": "0/-1", "above_valence_band_eV": 2.42, "below_conduction_band_eV": 0.52}]}, "ground_state": {"method": "r²SCAN", "program": "our DFT code", "energy_above_hull_meV_per_atom": 0, "magnetic_order": "none"}, "notes_on_the_results": {"notes": ["VASP then ran HSE06 on three of the defect's structures and on the perfect cell, with the atoms held. Those are the states that were stable in r²SCAN or might become so, and the hybrid hasn't tested any other charge. The valence-band top is the perfect cell's highest level, moved by r²SCAN's step from its k-point to the true top, and the gap of 2.9 eV is HSE06's by our DFT code.", "As the Fermi level rises through the gap, the defect's charge goes from +1 to 0, then −1. (+1/0) lies 2.01 eV above the valence-band top and 0.93 eV below the conduction-band bottom. (0/−1) lies 2.42 eV above the valence-band top and 0.52 eV below the conduction-band bottom.", "Counting from the valence-band top, the study from r²SCAN's energies, in the same gap, has (+1/0) at 1.92 eV; (0/−1) at 2.32 eV.", "At a charge of +1, it has 2 Ag at 2.16 Å and 4 K at 2.73 to 2.79 Å, where O had 2 Ag at 2.05 Å and 4 K at 2.67 to 2.74 Å. At a charge of 0, with one unpaired electron and 83% of the atoms' spin on two Ag, two O and one F, it has 2 Ag at 2.41 to 2.50 Å and 4 K at 2.55 to 2.72 Å, where O had 2 Ag at 2.05 Å and 4 K at 2.67 to 2.74 Å, and lies 0.5 Å off the site. At a charge of −1, it has 4 K at 2.38 to 2.62 Å, where O had 2 Ag at 2.05 Å and 4 K at 2.67 to 2.74 Å (of which 2 Ag are now 3.05 to 3.16 Å away), and lies 1.0 Å off the site.", "HSE06 often makes so wide a gap too narrow, by a few tenths of an eV or, in the widest, by over 2 eV, so levels may lie further from one edge or both than is given, and one just inside the true gap may be missed."], "on_the_method": {"known_error": "Twenty donors' levels were 0.13 eV from measured ones on average, but the eight deeper than 0.1 eV were 0.3 off and the worst 1.2."}}, "run_times": {"this_property": ["Our DFT code, r²SCAN single point (12 atoms, 45 k-points): 5 s on 4 vCPUs (Intel Xeon).", "Our DFT code, HSE06 single point with band energies (12 atoms, 45 k-points, bands at 2 k-points): 47 s on 16 vCPUs (Intel Xeon).", "Our DFT code, r²SCAN single point with band energies (12 atoms, 81 k-points, bands at 4 k-points): 7 s on 4 vCPUs (Intel Xeon).", "Our DFT code, r²SCAN DFPT Γ-point phonons, permittivity and Born charges with their ground state (12 atoms, 81 k-points, further k-points of its own for the field's response): 36 s on 16 vCPUs (AMD EPYC).", "pydefect, finite-size charge corrections, 12 runs: 2 s each on 4 vCPUs, summing to 24 s.", "Its runs, timed or not, include those on the perfect crystal, and the semilocal search for the defect's structures."]}}